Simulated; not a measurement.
{"material": "amorphous Si₀.₇Zr₀.₃O₂ on 4H-SiC", "family": "amorphous insulators on GaN and silicon carbide", "design": {"channel": "4H-SiC", "host": "Si", "guest": "Zr", "share": 0.3, "nitrogen": 0}, "what": "one cell of amorphous Si₀.₇Zr₀.₃O₂", "formula": "Zr11O74Si26", "method": "Quenched from the melt with the learned potential PET-MAD, which also gave the vibrations, and relaxed with its cell in r²SCAN (our DFT code). The gap with vibrations is from one snapshot, so its difference from the gap at rest is noisy. A gap is at Γ. It passes over one filled level for every 20 anions, and up to as many empty ones that are spread over fewer than ten atoms. The optical permittivity is from r²SCAN in VASP.", "check_against_measurements": {"summary": "Barriers for holes were compared with 18 photoemission values from three groups, mostly of simple oxides on GaN. A change of insulator within one group's values was 0.63 eV off, against 1.03 eV for predicting no change, but among the metal oxides alone it was hardly better than predicting no change. Barriers for electrons failed the same check (1.6 eV off, no better than no change), and oxynitrides, the interface's own dipole and the other properties are unchecked.", "properties": {"barrier for holes": {"bar": "missed, with an error in a change of 0.63 eV, where 0.5 was allowed and predicting no change gives 1.03", "least_change_taken_as_resolved": "0.65 eV"}}, "failed": {"barrier for electrons": "an error in a change of 1.63 eV, against a bar of 0.50 and 1.60 for predicting no change"}}, "known_limit": "Against 12 measured cases on GaN and SiC, ten of this method's conduction edges were within about 0.8 eV, as often high as low. MgO's was about 3 eV too low, and that of an oxide of Al and Ti 1.5 eV too high. So a change in the barrier for electrons between insulators was no better than predicting none.", "caveats": ["By our own rule, a cell is partly crystallised if its cations' strongest Bragg peak is over half a perfect crystal's. Glassy ones have 0.15 to 0.4 of it, and some lie between.", "The hybrid's gaps of these glasses can miss those of real films by about 2 eV either way. Silica's is 9.9 eV against a measured 8.9 (Afanas'ev and Stesmans, 2000), and MgO's barriers on GaN are 2.3 eV for holes and 0.1 for electrons, against a measured 1.2 and 2.8 (Supardan and colleagues, 2019)."], "quench_ps": 13.8, "partly_crystallised": false, "density_g_cm3": 2.992, "optical_permittivity_zz": 2.663, "gap_ev": {"r2scan": 5.127, "hse06": 6.327, "dielectric_dependent_pbe0": 8.408, "dielectric_dependent_pbe0_with_vibrations": 8.42}, "cations": {"Si": {"anions_around": 4.0, "median_bond_angstrom": 1.625}, "Zr": {"anions_around": 5.545, "median_bond_angstrom": 2.08}}, "largest_force_left_ev_angstrom": 0.044, "structure_from_learned_potential": {"lattice_angstrom": [[11.749, 0.0, 0.0], [0.0, 11.749, 0.0], [0.0, 0.0, 11.749]], "sites_fractional": [["Si", 0.1396, 0.3535, 0.2882], ["O", 0.8676, 0.818, 0.7228], ["Zr", 0.2725, 0.6887, 0.1352], ["O", 0.7409, 0.0756, 0.7099], ["O", 0.085, 0.2947, 0.1759], ["Si", 0.4833, 0.889, 0.6997], ["Si", 0.7429, 0.3397, 0.212], ["O", 0.039, 0.1868, 0.9943], ["O", 0.6695, 0.2451, 0.2786], ["O", 0.8953, 0.8911, 0.3138], ["O", 0.4334, 0.3363, 0.6689], ["Si", 0.3811, 0.3589, 0.2682], ["Zr", 0.2509, 0.3188, 0.7238], ["O", 0.6751, 0.9055, 0.4869], ["O", 0.1304, 0.3969, 0.9824], ["O", 0.1369, 0.1805, 0.7474], ["O", 0.4584, 0.9686, 0.5875], ["O", 0.8679, 0.5674, 0.124], ["O", 0.4037, 0.3605, 0.4027], ["Si", 0.5085, 0.5685, 0.2324], ["O", 0.3, 0.8511, 0.1221], ["O", 0.34, 0.4043, 0.8571], ["Si", 0.2667, 0.9786, 0.0892], ["Si", 0.7104, 0.5393, 0.3795], ["O", 0.6588, 0.2651, 0.7942], ["O", 0.1177, 0.72, 0.0481], ["O", 0.852, 0.2777, 0.1592], ["O", 0.8962, 0.9699, 0.5243], ["O", 0.2148, 0.9736, 0.6647], ["O", 0.4798, 0.9022, 0.3754], ["Si", 0.8042, 0.9072, 0.212], ["Zr", 0.4969, 0.4072, 0.5295], ["O", 0.3571, 0.1856, 0.7965], ["O", 0.4799, 0.2312, 0.9951], ["O", 0.1028, 0.5979, 0.8651], ["Si", 0.0529, 0.7111, 0.9314], ["Si", 0.6074, 0.9559, 0.3799], ["O", 0.2568, 0.6246, 0.6679], ["Zr", 0.8125, 0.6379, 0.6346], ["O", 0.8155, 0.783, 0.1492], ["O", 0.6771, 0.3886, 0.1], ["O", 0.7294, 0.5404, 0.5166], ["Zr", 0.8864, 0.1506, 0.0578], ["Si", 0.6713, 0.2024, 0.4107], ["O", 0.4657, 0.4413, 0.1991], ["O", 0.9307, 0.4654, 0.9243], ["Si", 0.0067, 0.1431, 0.7105], ["Si", 0.0645, 0.4663, 0.8856], ["Si", 0.8511, 0.6689, 0.2166], ["Zr", 0.1628, 0.0835, 0.3457], ["O", 0.6779, 0.9311, 0.2628], ["Si", 0.9967, 0.8688, 0.7359], ["O", 0.6176, 0.8629, 0.7168], ["O", 0.7562, 0.6511, 0.314], ["Zr", 0.4952, 0.2888, 0.8389], ["Si", 0.7683, 0.1781, 0.798], ["Si", 0.1302, 0.2746, 0.0473], ["O", 0.385, 0.0521, 0.0876], ["Si", 0.3872, 0.9394, 0.4713], ["O", 0.9916, 0.1013, 0.3591], ["O", 0.7808, 0.1429, 0.9309], ["O", 0.1834, 0.034, 0.1868], ["O", 0.4229, 0.77, 0.6748], ["O", 0.3351, 0.5799, 0.0146], ["O", 0.5969, 0.5938, 0.1262], ["O", 0.0627, 0.8183, 0.8447], ["O", 0.9679, 0.6748, 0.2963], ["O", 0.5728, 0.5424, 0.357], ["O", 0.1704, 0.252, 0.3733], ["O", 0.6264, 0.3027, 0.4928], ["O", 0.0695, 0.8209, 0.6207], ["O", 0.0597, 0.4578, 0.3356], ["O", 0.0809, 0.6366, 0.4723], ["Zr", 0.2759, 0.0359, 0.811], ["O", 0.1115, 0.9305, 0.4475], ["O", 0.2131, 0.4041, 0.5826], ["Zr", 0.9695, 0.8221, 0.4397], ["O", 0.3082, 0.043, 0.4282], ["O", 0.9919, 0.007, 0.7465], ["O", 0.1822, 0.6403, 0.2688], ["O", 0.9495, 0.5637, 0.659], ["O", 0.8465, 0.0059, 0.1293], ["O", 0.429, 0.6033, 0.8104], ["O", 0.1025, 0.4151, 0.7631], ["O", 0.901, 0.2164, 0.7648], ["O", 0.2952, 0.8367, 0.5053], ["O", 0.5908, 0.0913, 0.4045], ["O", 0.8433, 0.7445, 0.5198], ["O", 0.4657, 0.5645, 0.5907], ["Si", 0.3945, 0.6386, 0.6811], ["Si", 0.1818, 0.8909, 0.5623], ["O", 0.2153, 0.9897, 0.9604], ["O", 0.2564, 0.412, 0.2436], ["O", 0.9956, 0.1583, 0.5738], ["O", 0.525, 0.4602, 0.946], ["Si", 0.3968, 0.5193, 0.9123], ["O", 0.9147, 0.6858, 0.9402], ["Si", 0.0783, 0.5952, 0.3397], ["Si", 0.9186, 0.1, 0.4731], ["Zr", 0.1235, 0.5408, 0.6202], ["Si", 0.8602, 0.5679, 0.9852], ["O", 0.4134, 0.6619, 0.2361], ["O", 0.7277, 0.5515, 0.949], ["O", 0.4204, 0.9507, 0.8056], ["O", 0.7694, 0.4351, 0.3098], ["Si", 0.6297, 0.4979, 0.0329], ["O", 0.2595, 0.2304, 0.0371], ["O", 0.3965, 0.2341, 0.213], ["Zr", 0.7511, 0.9285, 0.6331], ["Si", 0.3842, 0.1886, 0.0835], ["O", 0.7973, 0.1626, 0.4543]]}, "structure_after_r2scan": {"lattice_angstrom": [[11.556, 0.641, -0.018], [0.641, 11.95, -0.202], [-0.018, -0.202, 11.765]], "sites_fractional": [["Si", 0.1334, 0.3629, 0.2543], ["O", 0.8732, 0.8413, 0.7178], ["Zr", 0.2616, 0.6903, 0.1389], ["O", 0.7371, 0.075, 0.7194], ["O", 0.0727, 0.3457, 0.1312], ["Si", 0.5034, 0.8618, 0.6858], ["Si", 0.7515, 0.342, 0.2257], ["O", 0.0451, 0.1742, 0.996], ["O", 0.6654, 0.2694, 0.2917], ["O", 0.8963, 0.9023, 0.3125], ["O", 0.4218, 0.2839, 0.6829], ["Si", 0.3828, 0.3565, 0.2649], ["Zr", 0.2442, 0.3082, 0.7425], ["O", 0.6794, 0.9373, 0.468], ["O", 0.1409, 0.3528, 0.9187], ["O", 0.1387, 0.1748, 0.7446], ["O", 0.4708, 0.9455, 0.5803], ["O", 0.8738, 0.5746, 0.1269], ["O", 0.3804, 0.3591, 0.4003], ["Si", 0.5003, 0.5642, 0.2445], ["O", 0.3072, 0.8407, 0.1123], ["O", 0.3503, 0.4079, 0.8572], ["Si", 0.2775, 0.9707, 0.0869], ["Si", 0.7102, 0.5512, 0.3835], ["O", 0.6571, 0.271, 0.8038], ["O", 0.1068, 0.72, 0.0451], ["O", 0.8603, 0.2564, 0.1816], ["O", 0.899, 0.9797, 0.5263], ["O", 0.2285, 0.9641, 0.6616], ["O", 0.4834, 0.9243, 0.3593], ["Si", 0.8078, 0.9162, 0.2062], ["Zr", 0.4423, 0.3836, 0.5526], ["O", 0.3473, 0.1768, 0.827], ["O", 0.4882, 0.209, 0.0015], ["O", 0.1047, 0.5798, 0.8679], ["Si", 0.0457, 0.7018, 0.9272], ["Si", 0.603, 0.9852, 0.3637], ["O", 0.2511, 0.644, 0.6759], ["Zr", 0.8023, 0.6759, 0.6332], ["O", 0.8077, 0.7879, 0.1552], ["O", 0.6969, 0.3906, 0.1061], ["O", 0.7437, 0.57, 0.516], ["Zr", 0.8951, 0.1393, 0.0628], ["Si", 0.6558, 0.2187, 0.4171], ["O", 0.4709, 0.4367, 0.2134], ["O", 0.9331, 0.463, 0.9294], ["Si", 0.0106, 0.1373, 0.712], ["Si", 0.0557, 0.4569, 0.8649], ["Si", 0.8415, 0.6744, 0.2222], ["Zr", 0.1571, 0.0835, 0.3412], ["O", 0.6776, 0.9655, 0.2464], ["Si", 0.0054, 0.8705, 0.7333], ["O", 0.6458, 0.8236, 0.6816], ["O", 0.7403, 0.6565, 0.3092], ["Zr", 0.4924, 0.2766, 0.8519], ["Si", 0.7691, 0.1766, 0.8052], ["Si", 0.1301, 0.2683, 0.0266], ["O", 0.3932, 0.0389, 0.0979], ["Si", 0.3919, 0.9384, 0.4649], ["O", 0.9839, 0.1059, 0.3612], ["O", 0.7865, 0.1433, 0.937], ["O", 0.1836, 0.0262, 0.1837], ["O", 0.4427, 0.7483, 0.6713], ["O", 0.3271, 0.5675, 0.0295], ["O", 0.5817, 0.5888, 0.1353], ["O", 0.0613, 0.8009, 0.839], ["O", 0.9536, 0.679, 0.3096], ["O", 0.5715, 0.5513, 0.365], ["O", 0.1541, 0.2488, 0.3222], ["O", 0.5996, 0.3115, 0.508], ["O", 0.0817, 0.8256, 0.6148], ["O", 0.0568, 0.4649, 0.3245], ["O", 0.0852, 0.6305, 0.4752], ["Zr", 0.2929, 0.0251, 0.8082], ["O", 0.1139, 0.928, 0.4422], ["O", 0.2469, 0.4146, 0.6062], ["Zr", 0.9734, 0.8281, 0.4369], ["O", 0.2993, 0.0468, 0.4403], ["O", 0.0085, 0.0061, 0.7513], ["O", 0.1672, 0.6483, 0.2691], ["O", 0.9528, 0.6058, 0.6704], ["O", 0.8624, 0.9932, 0.1166], ["O", 0.4146, 0.6132, 0.8328], ["O", 0.0783, 0.4176, 0.7333], ["O", 0.8973, 0.2118, 0.7685], ["O", 0.311, 0.8356, 0.4909], ["O", 0.5736, 0.1185, 0.3951], ["O", 0.8401, 0.7737, 0.5165], ["O", 0.4585, 0.5327, 0.6234], ["Si", 0.3907, 0.6338, 0.6982], ["Si", 0.1911, 0.8894, 0.5553], ["O", 0.2335, 0.9846, 0.9551], ["O", 0.2552, 0.4086, 0.2232], ["O", 0.9952, 0.1549, 0.576], ["O", 0.5302, 0.4542, 0.9551], ["Si", 0.3979, 0.5177, 0.922], ["O", 0.9063, 0.6814, 0.9362], ["Si", 0.0741, 0.596, 0.341], ["Si", 0.913, 0.1056, 0.477], ["Zr", 0.1256, 0.5551, 0.6292], ["Si", 0.8571, 0.5724, 0.9896], ["O", 0.3939, 0.6572, 0.2513], ["O", 0.7227, 0.5556, 0.9616], ["O", 0.4488, 0.9349, 0.7953], ["O", 0.7801, 0.4406, 0.3181], ["Si", 0.6325, 0.4961, 0.0412], ["O", 0.2617, 0.2206, 0.0506], ["O", 0.4134, 0.2297, 0.2136], ["Zr", 0.7522, 0.9413, 0.6167], ["Si", 0.393, 0.1734, 0.0899], ["O", 0.7835, 0.1693, 0.4658]]}, "run_times": ["r²SCAN and HSE06 on the channel's crystal in our DFT code (8 atoms): 8 s on 16 vCPUs (Intel Xeon).", "melt, quench and vibrations of the glass with PET-MAD, 6 runs (111 atoms): 1,100 to 2,789 s each on 4 vCPUs (AMD EPYC, Intel Xeon).", "r²SCAN relaxation of the glass in our DFT code, 6 runs (111 atoms): 137 to 367 s each on 16 vCPUs (AMD EPYC, Intel Xeon).", "levels of the glass in our DFT code, once with HSE06 and twice with dielectric-dependent PBE0, 6 runs (111 atoms): 236 to 490 s each on 16 vCPUs (AMD EPYC, Intel Xeon).", "melt and quench of the insulator on the channel with PET-MAD, 10 runs (282 atoms): 1,177 to 1,919 s each on 16 vCPUs (AMD EPYC).", "r²SCAN relaxation of the stack in our DFT code, 10 runs (378 atoms): 155 to 318 s each on 16 vCPUs (AMD EPYC, Intel Xeon)."]}